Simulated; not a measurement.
{"formula": "VP4O12", "space_group": "C2/c", "property": "Bader charges", "method": {"name": "r²SCAN+U (U = 1 eV on V), with Bader's analysis of the density", "program": "our DFT code", "known_error": "In our tests on over 100 crystals, our DFT code's and VASP's mean charges of an element differed by 0.01 e in the median, and by about 0.3 e at most, in perchlorates, where our DFT code's match a calculation with all the electrons."}, "notes": ["Sites are numbered by element in the order of the structure's list, and are given only where an element's atoms differ by 0.05 e or more.", "A Bader charge is not an oxidation state: in a salt it's usually smaller, and in an alloy it also counts how the atoms share the space.", "Our own script averages the atoms' charges, and gives any maximum of the density on a bond between two like atoms of a non-metal or metalloid to those atoms.", "The remaining notes are on the crystal's structure and ground state.", "r²SCAN+U can choose the wrong magnetic order, or give one to a crystal that really has none.", "A U can give moments to a compound with one d electron that really has none, as it does the metal SrVO₃, and VO₂, whose ions really pair."], "caution": "The crystal's structure or ground state is in some doubt; see the notes after the results.", "structure": {"cell": {"a": 9.256, "b": 13.602, "c": 7.478, "beta": 112.52}, "sites": [["V", "4e", 0, 0.1365, 0.25], ["P", "8f", 0.051, 0.3374, 0.0919], ["P", "8f", 0.1376, 0.0787, 0.6992], ["O", "4e", 0, 0.391, 0.25], ["O", "4e", 0, 0.8743, 0.25], ["O", "8f", -0.063, 0.3467, 0.8961], ["O", "8f", 0.1196, 0.031, 0.1905], ["O", "8f", 0.1072, 0.2341, 0.179], ["O", "8f", 0.144, 0.1259, 0.5211], ["O", "8f", 0.2121, 0.3933, 0.1213]], "relaxed_in": "r²SCAN+U (U = 1 eV on V)", "starting_structure": "a calculated one from the Materials Project"}, "values": {"mean_charges_e": {"V": 2.34, "P": 3.87, "O": -1.48}, "charges_of_unlike_sites_e": {"P1": 3.84, "P2": 3.9, "O1": -1.58, "O2": -1.58, "O3": -1.47, "O4": -1.46, "O5": -1.36, "O6": -1.45, "O7": -1.58}, "mean_basin_volumes_Å3": {"V": 6.9, "P": 2.9, "O": 16.2}}, "ground_state": {"method": "r²SCAN+U", "program": "our DFT code", "energy_above_hull_meV_per_atom": 29, "magnetic_order": "antiferromagnetic", "kind_of_order_is_decided_in_this_method": false}, "notes_on_the_results": {"notes": ["The remaining notes are on the crystal's structure and ground state.", "The crystal's relaxation moved far from the starting structure.", "Another structure of this formula, one from the Materials Project in space group Pbcn, lies 10 meV per atom below the crystal.", "The magnetic order is undecided, since the lowest states are too close to rank with confidence.", "The gap depends on the order: in r²SCAN+U and on the same k-points, another state, with a net moment of 1.0 μB per formula unit, has a gap that is 0.15 eV narrower."]}, "run_times": {"this_property": ["Our DFT code, r²SCAN+U single point with Bader charges (34 atoms, 96 k-points, spin-polarised): 4.1 min on 16 vCPUs (Intel Xeon)."]}}